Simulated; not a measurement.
{"material": "amorphous As₄₇Se₅₃", "family": "infrared chalcogenide glasses", "design": {"base": "Se", "second": "As", "second_percent": 47, "third": null, "third_percent": 0, "fourth": null, "fourth_percent": 0}, "nominal_atomic_percent": {"As": 47.0, "Se": 53.0}, "method": "One cell of this glass, which learned potentials quenched from the melt and DFT then relaxed. One cell's values scatter about the glass's. The melts were cooled under a load, which was chosen to bring six trial glasses near their measured densities. So fast a quench leaves more disorder than a real glass has, and the composition may really crystallise or unmix. VASP then calculated the cells in r²SCAN+rVV10 at one k-point, without spin. A learned potential proposes how the ions follow a strain or a field, and directions in which it slides are pinned. That can leave one cell's modulus a fifth too high. The moduli are Voigt's averages, an upper bound. Neighbours are counted within 0.4 Å of the sum of their covalent radii but not across four-membered rings, and their means are over the atoms. The mean bond length averages each kind of bond's median. The formation energy is from the elements' crystals and molecules, with no correction. The electrons' responses are plain r²SCAN's. The spectrum is of independent electrons on a finer mesh, with the empty bands raised by HSE06's shift. Tauc's line is fitted where α is 100,000 to 400,000 per cm. The index is at 1550 nm, from that spectrum alone. The index leaves out the defects' absorption, below the Tauc gap or under 0.25 eV in r²SCAN. A nearly gapless cell's index can be a fifth from the others'.", "check_against_measurements": {"summary": "Against measurements on chalcogenide films and glasses, this method's mean error, and its root-mean-square error in a change, were: density 3% low and 4% (32 cases, and 1 with no value); Young's modulus 14% low and 20% (32 cases); index 7% high and 11% (18 cases); dielectric constant κ 4% high and 24% (8 cases, and 2 with no value); Tauc gap 22% low and 29% (27 cases). Over amorphous materials of all sorts, they were 1% high and 2% for 50 bond lengths, and 1% high and 13% for 53 coordination numbers. Between like materials the Tauc gap did no better than predicting no change. There were too few cases to judge dielectric constant κ. No formation energy or thermal conductivity was compared.", "properties": {"density": {"bar": "met", "least_change_taken_as_resolved": "10%"}, "Young's modulus": {"bar": "missed, with an error in a change of 20%, against a bar of 13% and 44% for predicting no change", "least_change_taken_as_resolved": "22%"}, "refractive index": {"bar": "missed, with an error in a change of 11%, against a bar of 3.5% and 22% for predicting no change", "least_change_taken_as_resolved": "13%"}, "mean bond length": {"bar": "missed, with an error in a change of 2.7% among films, against a bar of 2% and 22% for predicting no change", "least_change_taken_as_resolved": "4%"}, "mean coordination number": {"bar": "missed, with an error in a change of 13% (15% among films), against a bar of 10% and 69% for predicting no change", "least_change_taken_as_resolved": "17%"}}, "failed": {"Tauc gap, between like materials": "an error in a change of 29%, against a bar of 9% and 24% for predicting no change"}}, "atoms_in_the_cell": {"As": 46, "Se": 52}, "density_g_per_cm3": 4.487, "youngs_modulus_gpa": 15.359, "mean_coordination": 2.449, "mean_bond_length_angstrom": 2.433, "formation_energy_ev_per_atom": -0.019, "static_dielectric_constant": 13.004, "refractive_index": 3.009, "tauc_gap_ev": 1.316, "bulk_modulus_gpa": 13.548, "shear_modulus_gpa": 5.858, "electronic_dielectric_constant": 8.665, "hse06_gap_between_levels_at_gamma_ev": 1.131, "failures": [], "structure_from_the_learned_potential": {"cubic_cell_side_angstrom": 14.053, "positions_angstrom": {"As": [[2.707, 13.759, 13.766], [3.974, 11.934, 7.578], [1.576, 10.662, 9.222], [2.414, 8.265, 9.4], [6.02, 0.561, 1.496], [2.587, 3.54, 11.456], [4.056, 7.989, 1.977], [9.45, 9.619, 6.014], [11.824, 11.969, 1.064], [4.665, 11.339, 1.234], [10.521, 1.804, 12.081], [12.553, 10.129, 4.226], [1.725, 7.212, 1.572], [9.474, 13.629, 9.615], [12.693, 5.172, 5.108], [8.078, 2.158, 5.113], [7.421, 12.729, 8.427], [8.622, 6.937, 12.798], [9.278, 5.47, 3.381], [0.444, 0.225, 0.659], [8.249, 12.863, 13.477], [6.542, 3.536, 11.722], [0.841, 1.784, 11.25], [4.55, 10.532, 10.818], [6.84, 7.738, 11.245], [5.678, 3.786, 2.442], [3.392, 4.504, 3.138], [7.76, 4.751, 13.495], [1.816, 9.191, 5.905], [8.937, 1.784, 8.504], [0.641, 2.415, 3.838], [6.064, 9.4, 5.939], [4.588, 4.771, 8.79], [0.443, 3.008, 7.619], [9.13, 13.596, 2.888], [9.3, 12.066, 6.342], [10.098, 7.807, 9.902], [12.055, 7.271, 11.754], [6.353, 9.837, 12.463], [7.458, 4.314, 6.352], [13.524, 0.793, 6.931], [5.895, 6.108, 0.356], [12.76, 8.45, 1.159], [11.761, 4.661, 10.625], [13.555, 8.194, 10.013], [13.95, 5.926, 13.056]], "Se": [[11.509, 9.107, 13.184], [3.845, 6.722, 4.009], [13.848, 10.406, 10.815], [4.75, 9.006, 8.959], [8.251, 11.703, 1.574], [4.301, 13.315, 2.557], [10.899, 4.072, 12.821], [12.377, 3.035, 4.042], [5.098, 3.89, 6.557], [10.383, 5.767, 5.483], [8.102, 1.667, 11.698], [5.208, 12.633, 9.766], [7.17, 5.822, 4.472], [13.693, 11.432, 2.528], [7.787, 9.639, 4.248], [8.347, 11.035, 11.896], [1.124, 5.138, 10.508], [3.243, 0.03, 6.864], [1.896, 7.232, 7.338], [0.139, 8.301, 4.418], [1.323, 7.842, 13.328], [1.728, 3.531, 5.679], [2.016, 13.75, 11.48], [3.735, 10.041, 3.147], [5.532, 1.963, 3.938], [6.861, 4.738, 9.665], [0.061, 2.233, 13.522], [5.895, 13.369, 13.296], [3.747, 2.665, 9.516], [10.191, 1.843, 6.513], [12.789, 4.665, 7.473], [4.872, 6.853, 12.334], [4.9, 2.458, 0.519], [7.617, 7.74, 0.796], [6.702, 0.808, 7.735], [2.544, 5.037, 0.946], [10.835, 12.244, 8.182], [12.497, 6.115, 1.116], [7.773, 9.055, 7.669], [10.693, 12.651, 4.48], [9.769, 5.488, 9.525], [5.662, 11.808, 5.923], [13.247, 12.721, 13.36], [11.03, 0.183, 1.577], [11.047, 8.852, 2.853], [11.496, 2.307, 9.903], [0.323, 0.25, 4.781], [11.823, 8.337, 8.334], [9.101, 3.061, 3.129], [2.624, 11.38, 13.955], [0.334, 10.6, 7.158], [1.354, 14.019, 8.268]]}}, "structure_relaxed_by_dft": {"cubic_cell_side_angstrom": 14.086, "positions_angstrom": {"As": [[2.768, 13.72, 13.943], [3.944, 11.978, 7.65], [1.613, 10.7, 9.292], [2.397, 8.257, 9.454], [6.152, 0.555, 1.299], [2.675, 3.52, 11.513], [4.266, 7.986, 2.105], [9.381, 9.784, 5.943], [11.887, 12.063, 1.054], [4.808, 11.255, 1.365], [10.652, 1.85, 12.049], [12.606, 10.283, 4.297], [1.878, 7.467, 1.548], [9.553, 13.72, 9.603], [12.711, 5.121, 5.043], [7.981, 2.184, 5.078], [7.475, 12.829, 8.508], [8.628, 6.844, 12.708], [9.267, 5.506, 3.376], [0.482, 0.218, 0.752], [8.356, 12.847, 13.355], [6.555, 3.467, 11.681], [0.987, 1.729, 11.373], [4.57, 10.437, 10.844], [6.846, 7.686, 11.158], [5.494, 3.74, 2.311], [3.133, 4.408, 2.764], [7.759, 4.682, 13.47], [1.763, 9.273, 5.995], [8.957, 1.856, 8.489], [0.556, 2.137, 3.879], [6.034, 9.454, 5.949], [4.627, 4.845, 8.824], [0.53, 3.04, 7.623], [9.137, 13.578, 2.758], [9.183, 12.242, 6.259], [10.26, 7.757, 10.151], [12.073, 7.41, 11.923], [6.45, 9.793, 12.428], [7.453, 4.37, 6.328], [13.521, 0.825, 7.165], [5.909, 6.079, 0.268], [12.783, 8.555, 1.26], [11.906, 4.651, 10.491], [13.611, 8.319, 10.167], [14.02, 5.879, 13.387]], "Se": [[11.362, 9.145, 13.392], [3.494, 6.528, 3.904], [13.894, 10.57, 10.88], [4.734, 8.968, 8.936], [8.452, 11.643, 1.366], [4.624, 13.314, 2.623], [11.082, 4.113, 12.742], [12.374, 2.975, 3.985], [5.086, 3.985, 6.575], [10.406, 5.684, 5.487], [8.215, 1.657, 11.747], [5.211, 12.573, 9.848], [7.168, 5.888, 4.454], [13.749, 11.508, 2.51], [7.679, 9.802, 4.203], [8.354, 11.069, 11.715], [0.911, 4.926, 10.745], [3.213, 0.038, 6.957], [1.78, 7.275, 7.406], [0.089, 8.41, 4.471], [1.094, 8.008, 13.325], [1.784, 3.294, 5.608], [2.137, 13.691, 11.64], [3.921, 10.031, 3.336], [5.34, 2.086, 3.955], [6.915, 4.727, 9.671], [0.281, 2.267, 13.667], [5.976, 13.34, 13.296], [3.722, 2.748, 9.468], [10.125, 1.763, 6.435], [12.938, 4.733, 7.441], [4.878, 6.887, 12.286], [4.796, 2.337, 0.392], [7.664, 7.667, 0.708], [6.679, 0.876, 7.884], [2.485, 5.326, 0.579], [10.805, 12.385, 8.037], [12.543, 6.201, 1.318], [7.784, 9.061, 7.607], [10.652, 12.646, 4.372], [9.8, 5.503, 9.578], [5.702, 11.886, 6.038], [13.355, 12.81, 13.403], [11.045, 0.237, 1.499], [11.087, 8.981, 2.961], [11.579, 2.327, 9.833], [0.093, 0.081, 5.004], [11.919, 8.322, 8.477], [8.982, 3.084, 3.095], [2.724, 11.325, 0.084], [0.28, 10.647, 7.274], [1.368, 0.002, 8.442]]}}, "run_times": ["melt and quench on a learned NEP in LAMMPS, and an anneal on PET-MAD-S 1.6, 6 runs (98 to 102 atoms): 699 to 1,343 s each on 4 vCPUs (AMD EPYC, Intel Xeon).", "r²SCAN+rVV10 relaxation in VASP, 6 runs (98 to 102 atoms): 625 to 914 s each on 16 vCPUs (AMD EPYC, Intel Xeon).", "r²SCAN response to a field in VASP, 4 runs (98 to 102 atoms): 1,065 to 1,779 s each on 16 vCPUs (AMD EPYC, Intel Xeon).", "r²SCAN+rVV10 force constants in VASP, 4 runs (98 to 102 atoms): 441 to 704 s each on 16 vCPUs (AMD EPYC).", "r²SCAN+rVV10 elastic constants in VASP, 6 runs (98 to 102 atoms): 592 to 1,325 s each on 16 vCPUs (AMD EPYC, Intel Xeon).", "HSE06 levels in VASP, 4 runs (98 to 102 atoms): 174 to 189 s each on 16 vCPUs (AMD EPYC, Intel Xeon).", "r²SCAN optical spectrum in VASP, 4 runs (98 to 102 atoms): 357 to 457 s each on 16 vCPUs (Intel Xeon)."]}